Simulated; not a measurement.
{"formula": "AlVTe2O8", "space_group": "P2_1/c", "property": "relaxed structure and ground state", "method": {"name": "BLYP", "program": "dft", "in_general": "The crystal is relaxed with density functional theory in a plane-wave PAW code, using BLYP, a GGA functional, with spin. DFT starts from a learned potential's guess (PET-MAD or PET-OMat) where that lies near the starting structure, and from the starting structure too where the guess goes far. A few collinear magnetic orders are tried wherever a moment survives, and the relaxation keeps the starting symmetry unless such an order lowers it. All this is at 0 K, for perfectly ordered crystals, without zero-point energy, spin–orbit coupling, a Hubbard U or long-range dispersion forces."}, "structure": {"cell": {"a": 8.672, "b": 4.942, "c": 18.11, "beta": 111.89}, "sites": [["Al", "4e", 0.0067, 0.2414, 0.173], ["V", "4e", 0.2582, 0.2242, 0.425], ["Te", "4e", 0.2034, 0.6437, 0.0725], ["Te", "4e", 0.302, 0.7355, 0.7748], ["O", "4e", 0.0405, 0.0919, 0.5832], ["O", "4e", 0.0997, 0.0474, 0.9001], ["O", "4e", 0.0949, 0.5608, 0.2506], ["O", "4e", 0.2002, 0.5679, 0.8597], ["O", "4e", 0.2075, 0.0655, 0.2095], ["O", "4e", 0.3156, 0.1174, 0.5297], ["O", "4e", 0.3588, 0.5987, 0.1809], ["O", "4e", 0.4167, 0.139, 0.912]], "relaxed_in": "BLYP", "starting_structure": "a measured one from the Crystallography Open Database", "before_relaxation": {"space_group": "P2_1/c", "cell": {"a": 7.935, "b": 4.841, "c": 17.697, "beta": 112.86}, "sites": [["Al", "4e", 0.0121, 0.2488, 0.1756], ["V", "4e", 0.2713, 0.2241, 0.4285], ["Te", "4e", 0.2065, 0.6642, 0.0697], ["Te", "4e", 0.3295, 0.7344, 0.7791], ["O", "4e", 0.0339, 0.0806, 0.5798], ["O", "4e", 0.0967, 0.0465, 0.9007], ["O", "4e", 0.0995, 0.5707, 0.2507], ["O", "4e", 0.2224, 0.5689, 0.8616], ["O", "4e", 0.2324, 0.0759, 0.2144], ["O", "4e", 0.3317, 0.1088, 0.534], ["O", "4e", 0.3723, 0.6117, 0.1797], ["O", "4e", 0.4444, 0.1263, 0.9202]]}}, "values": {"volume_Å3_per_atom": 15.0, "density_g_per_cm3": 4.25, "formation_energy_eV_per_atom": -1.874, "band_gap_eV": 2.8, "least_direct_gap_eV": 2.8, "magnetic_order": "none"}, "measured": ["Measured at 298 K: a = 7.935 Å, b = 4.841 Å, c = 17.697 Å and β = 112.86° (Bae et al., Inorganic Chemistry, 2016; COD 4344686). The relaxed volume is 15.0% larger. In the measured cell, the relaxed fractional coordinates put every atom within 0.22 Å of its measured place."], "notes_on_the_results": {"notes": ["Relaxed AlVTe₂O₈: space group P2_1/c, 48 atoms in the primitive cell, 15.00 Å³ per atom, 4.25 g/cm³", "Neighbours: Al has 6 O at 1.84 to 2.10 Å [AlO₆ octahedron, uneven bonds, angles 81 to 98°]. V has 4 O at 1.63 to 1.85 Å [VO₄ tetrahedron, uneven bonds]. Te1 has 3 O (1 at 1.90 and 2 at 1.94 Å) [TeO₃ trigonal pyramid]. Te2 has 4 O at 1.89 to 2.20 Å. O1 and O5 have 1 Te at 1.89 to 1.90 Å and 1 Al at 1.84 to 1.94 Å (Te–O–Al 134 to 137°). O2 has 1 V at 1.70 Å and 1 Al at 1.93 Å (V–O–Al 143°). O3 has 1 Te at 1.96 Å and 2 Al at 2.06 and 2.10 Å. O4 has 1 V at 1.82 Å, 1 Al at 1.91 Å (V–O–Al 126°) and 1 Te at 2.20 Å. O6 has 1 V at 1.85 Å and 1 Te at 1.94 Å (V–O–Te 128°). O7 has 2 Te at 1.94 and 2.10 Å (119° apart). O8 has 1 V at 1.63 Å. The shortest Al–V distance is 3.33 Å and Al–Al 3.76 Å.", "The strongest bonds, judged by their lengths, form layers, and the shortest contact between those is Te–O at 3.20 Å.", "Formation energy: −1.874 eV per atom, from fcc Al (space group Fm-3m), bcc V (space group Im-3m), trigonal Te (space group P3_121) and O₂ molecules.", "Magnetism: no moments survive from a start with parallel spins.", "Band gap (BLYP): 2.80 eV, direct, at the zone-boundary point k = (0.5, 0, 0). Here k is in the reciprocal axes of the conventional cell."]}, "run_times": {"this_calculation": ["The learned potential PET-OMat, first guess at the structure, which DFT may not use (48 atoms): 19 s on 4 vCPUs (AMD EPYC).", "BLYP single point (48 atoms, 16 k-points, spin-polarised): 19 s on 16 vCPUs (AMD EPYC).", "BLYP relaxation, 3 runs (48 atoms): from 10 s (12 k-points, 2 steps) to 39 s (16 k-points, 12 steps) on 16 vCPUs, summing to 75 s.", "BLYP single point with band energies, 3 runs (48 atoms, 12 k-points): from 10 s (bands at 15 k-points) to 21 s (bands at 53 k-points) on 16 vCPUs (AMD EPYC), summing to 48 s.", "Together these used 39 vCPU-minutes."]}}